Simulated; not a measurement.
{"compound": "Co3(hfac)6", "formula": "C30H6Co3F36O12", "g_per_mol": 1419.1, "ligands_with_charges_guessed_from_their_bond_lengths": {"hfac": "FC(F)(F)C(=O)C=C([O-])C(F)(F)F, bound 2 by 2 O, 3 by 2 O to 2 metal atoms, 1 by 2 O to 3 metal atoms"}, "crystal": "The start is a measured structure (at 90 K, Haitao Zhang et al., 2008, doi:10.1021/ic801320p; COD 4306498). Some of its sites were disordered, and only one of each was kept. As it's used here, it's in P2_1/c and is made of molecules, with 4 C30H6Co3F36O12 in a primitive cell.", "method": "Plane-wave PAW DFT in VASP 6.6.1, at 520 eV, without spin–orbit coupling. rev-vdW-DF2 relaxed the crystal, with its cell and in its starting symmetry unless a mode at Γ proved clearly unstable, and the free molecule. r²SCAN-D4, r²SCAN+rVV10 and, in all but the dearest crystals, PBE0-D4 are single points on those structures. The compound is taken to stay this crystal and to evaporate whole: melting, other crystal forms, the loss of a ligand and decomposition weren't calculated, so a value doesn't show that it can be sublimed. Each molecule is in a cube that keeps it over 9 Å from its images, with a dipole correction. The crystal's k-mesh is 1×1×1 for its energies, in a primitive cell of 16.0×17.0×17.5 Å, and repeats over at least 10.5 Å for its relaxation. This crystal has no PBE0-D4, as it would probably have taken over 10 hours on the one machine of 32 CPUs that a run has. No other size of molecule was tried in the vapour. Its vibrations weren't calculated, so it has no vapour pressure, and the crystal's stability is untested.", "known_errors": ["In a check against measurements, rev-vdW-DF2 met our marks for enthalpies and temperatures, but missed our mark for changes between like compounds. They're mostly halides, carbonyls, cyclopentadienyls and β-diketonates, with no amide or alkoxide. Some vibrations, single points and gases' shapes were redone after its first scores.", "On 69 measured crystals the enthalpy's mean error was 13% in rev-vdW-DF2, 13% in r²SCAN-D4, 19% in r²SCAN+rVV10 and 11% in PBE0-D4, with biases of +8%, +3%, +17% and +3%. Part of that is the measurements', as two of one compound differ by 13% on average, in the 39 that have several. In rev-vdW-DF2 the change between 92 like pairs was off by 14 kJ/mol (81% of its mean size), with the right sign in 40 of the 53 changes of 10 kJ/mol or more.", "On 29, the kelvins at which a measured pressure is reached were off by 8%, 12%, 8% and 12%, in that order of methods, and the pressures by a mean 1.0, 1.6, 1.0 and 1.7 powers of ten. For the 16 metal-organics, hypothetical packings included, log10 of the calculated pressure over the measured one averaged +1.2, +1.9, +0.1 and +2.4, and 9 M(acac)3's entropies of sublimation were 12 to 20% too high, which r²SCAN+rVV10's high enthalpies offset.", "Hypothetical packings were off by 24% in 25 enthalpies and 15% in 6 temperatures, in rev-vdW-DF2. The worst temperature, ZrBr4's, was off by -44%.", "A second DFT program, our DFT code, repeated 44 early crystals' static energies on the same structures. It differed by a mean 1.5% in r²SCAN+rVV10, but was always lower in rev-vdW-DF2: by 4 to 7% for compounds with carbon, and by up to 18% for halides.", "In small crystals, 680 eV (six tested) or finer grids (five) moved the static energies by 0.6% at most. Another 3 Å on the least vacuum and the mesh's least repeat (eleven) moved them by up to 0.3%, or 2% in SbI3. A larger cell for the vibrations moved six crystals' entropies by up to 1.6%, and their lowest optical modes by up to 7%, but in 39 whose first cell had forces of over 0.04 eV/Å it moved the entropy by up to 6%, and in 17 of those a low mode by 10 to 58%. ", "For a random 30 early molecules of over 35 atoms, a longer search of the gas's shapes, from another seed, gained at most 0.6 kJ/mol (0.3% of the static energy). "], "spin": {"net_unpaired_electrons": "9", "about": "The lowest that a first search found in r²SCAN, for the molecule in its starting shape. It's held in both phases, with the crystal's molecules parallel. The others may differ in a metal's own spin, and so needn't be a ladder of couplings. A second search started with some metals' moments reversed or lowered, and the others are the lowest from both. It found a state with 3 net unpaired electrons 2.3 kJ/mol under the first search's lowest (1.4% of the first static energy), but nothing else was calculated in that state. The monomer's spin was chosen separately.", "others_in_kJ_per_mol_above_it": {"3 (partly opposed)": -2, "5 (partly opposed)": 43, "1 (partly opposed)": 45, "7": 46, "11": 195, "13": 418, "15": 659}}, "sublimation": [{"change": "Co3(hfac)6, crystal → Co3(hfac)6, gas", "static_energy_kJ_per_mol": {"rev-vdW-DF2": 171.4, "r²SCAN-D4": 173.9, "r²SCAN+rVV10": 226.5, "range": "55.1 kJ/mol, 29% of their mean size"}, "enthalpy_at_298_K_kJ_per_mol_guessed_as_2RT_less": {"rev-vdW-DF2": 166.5, "r²SCAN-D4": 169.0, "r²SCAN+rVV10": 221.6, "range": "55.1 kJ/mol, 30% of their mean size"}}, {"change": "1/3 Co3(hfac)6, crystal → CoC10F12H2O4 (the monomer), gas", "static_energy_kJ_per_mol": {"rev-vdW-DF2": 105.0, "r²SCAN-D4": 106.1, "r²SCAN+rVV10": 132.0, "range": "27.0 kJ/mol, 24% of their mean size"}, "enthalpy_at_298_K_kJ_per_mol_guessed_as_2RT_less": {"rev-vdW-DF2": 100.1, "r²SCAN-D4": 101.1, "r²SCAN+rVV10": 127.0, "range": "26.9 kJ/mol, 25% of their mean size"}}], "parts_of_the_first_static_energy_kJ_per_mol": {"parting_the_rigid_molecules_in_rev-vdW-DF2": 194.4, "their_relaxing_in_the_gas_in_rev-vdW-DF2": -23.0, "the_D4_term_of_r²SCAN-D4": 123.6}, "in_rev-vdW-DF2": {"mean_bonds_Å": {"measured": {"Co–O": 2.077}, "relaxed_crystal": {"Co–O": 2.043}, "gas": {"Co–O": 2.033}}, "crystal": {"density_g_per_cm3": 2.18, "short_contacts_between_molecules_Å": {"F···H": 2.45, "F···C": 3.04, "F···F": 2.74, "Co···F": 3.68}, "space_group": "P2_1/c", "hall_symbol": "-P 2ybc", "cell_Å_and_degrees": [17.55, 16.02, 17.006, 90.0, 115.246, 90.0], "fractional_sites": "Co 0.3471 0.9834 0.1631; Co 0.1905 0.9617 0.3882; Co 0.2701 0.9678 0.2759; F 0.6266 0.9273 0.1235; F 0.5105 0.8629 0.0378; F 0.5769 0.8260 0.1753; F 0.5390 0.2105 0.2578; F 0.4339 0.2452 0.1342; F 0.5550 0.2072 0.1365; F 0.1913 0.9811 0.6896; F 0.2783 0.0786 0.6873; F 0.3097 0.9464 0.6828; F 0.9680 0.1260 0.4559; F 0.9501 0.1127 0.3203; F 0.0353 0.2090 0.4038; F 0.1667 0.8378 0.8595; F 0.2664 0.9279 0.8744; F 0.1447 0.9722 0.8659; F 0.9226 0.8265 0.3372; F 0.9620 0.7241 0.2766; F 0.0300 0.7465 0.4169; F 0.5988 0.9575 0.4709; F 0.5675 0.9197 0.3366; F 0.5463 0.0492 0.3649; F 0.1479 0.7767 0.1795; F 0.2778 0.7301 0.2379; F 0.1913 0.6911 0.1058; F 0.1311 0.1971 0.0669; F 0.2326 0.1402 0.0422; F 0.2565 0.2551 0.1199; F 0.0871 0.9365 0.0786; F 0.9571 0.9300 0.0656; F 0.0319 0.0443 0.1155; F 0.3426 0.7248 0.4552; F 0.3139 0.8200 0.5315; F 0.4452 0.7893 0.5623; F 0.3483 0.2245 0.4504; F 0.2517 0.1568 0.4751; F 0.2154 0.2625 0.3842; O 0.4416 0.9215 0.1574; O 0.4027 0.0892 0.1697; O 0.2803 0.9713 0.0360; O 0.2389 0.9748 0.5137; O 0.1021 0.0445 0.3715; O 0.1182 0.8642 0.3866; O 0.3935 0.9818 0.3084; O 0.2860 0.8860 0.1836; O 0.2471 0.0500 0.1796; O 0.1450 0.9525 0.2584; O 0.2925 0.8893 0.3763; O 0.2658 0.0577 0.3569; C 0.5176 0.0401 0.1418; C 0.1233 0.0493 0.5201; C 0.2191 0.8373 0.0369; C 0.0203 0.8776 0.2362; C 0.4435 0.8905 0.4322; C 0.2451 0.1728 0.2593; C 0.4997 0.9549 0.1419; C 0.4695 0.1008 0.1589; C 0.2001 0.0062 0.5548; C 0.0820 0.0682 0.4317; C 0.2381 0.9074 0.9983; C 0.0500 0.8463 0.3217; C 0.4525 0.9462 0.3734; C 0.2427 0.8316 0.1254; C 0.2392 0.1293 0.1860; C 0.0694 0.9276 0.2097; C 0.3667 0.8656 0.4303; C 0.2576 0.1358 0.3383; C 0.5549 0.8922 0.1206; C 0.4996 0.1919 0.1715; C 0.2457 0.0019 0.6548; C 0.0074 0.1291 0.4022; C 0.2036 0.9107 0.8982; C 0.9915 0.7842 0.3389; C 0.5423 0.9684 0.3866; C 0.2151 0.7560 0.1621; C 0.2157 0.1806 0.1025; C 0.0351 0.9593 0.1161; C 0.3678 0.7999 0.4966; C 0.2673 0.1953 0.4128; H 0.5724 0.0593 0.1322; H 0.0989 0.0744 0.5643; H 0.1832 0.7863 0.9953; H 0.9581 0.8588 0.1883; H 0.5006 0.8645 0.4830; H 0.2384 0.2405 0.2543"}, "gas": {"Co3(hfac)6": {"search": "The learned potential OrbMol-v2 relaxed 24 shaken starts, with any groups turned, and no other isomer tried. DFT relaxed the shape that it has in the crystal's start, and the potential's lowest. The second ended lower, by 0.5 kJ/mol.", "ligand_atoms_at_bonding_distance": "Co has 6 O (×3)", "dipole_D_in_r²SCAN": 0.49, "structure_Å": "Co -1.279 2.306 0.810; Co 1.208 -2.294 -0.917; Co -0.017 0.006 -0.043; F -5.551 4.238 3.216; F -3.825 3.529 4.378; F -5.175 2.085 3.418; F -3.623 4.905 -2.304; F -2.176 6.239 -1.325; F -4.298 6.313 -0.758; F 0.440 -6.659 -3.741; F -1.301 -5.362 -3.399; F -0.418 -6.478 -1.725; F 5.241 -3.438 -2.685; F 4.431 -2.239 -4.339; F 4.445 -4.430 -4.478; F 0.748 4.411 5.221; F -0.749 5.471 4.012; F 1.342 5.380 3.341; F 3.464 -4.726 2.633; F 4.179 -5.311 0.637; F 5.365 -3.930 1.866; F -5.078 -0.528 -1.136; F -5.002 0.333 0.884; F -4.299 1.505 -0.836; F 1.399 -1.003 3.131; F -0.728 -1.222 3.632; F 0.642 -0.261 5.058; F 0.068 4.368 -2.799; F 2.192 3.959 -2.411; F 0.851 4.463 -0.745; F 2.739 1.405 1.768; F 4.821 0.723 1.586; F 3.737 1.436 -0.188; F -2.483 -3.937 2.043; F -0.573 -4.419 1.074; F -2.451 -4.556 -0.065; F -0.142 0.057 -5.231; F 0.252 -1.866 -4.245; F 1.918 -0.519 -4.734; O -2.846 2.332 1.985; O -2.049 3.616 -0.382; O -0.359 3.633 1.964; O 0.248 -3.751 -1.748; O 2.648 -2.372 -2.243; O 2.244 -3.457 0.316; O -1.956 0.502 -0.255; O -0.373 0.844 1.853; O 0.373 1.901 -0.546; O 1.975 -0.693 0.027; O -0.457 -1.887 0.416; O 0.192 -0.637 -1.939; C -3.803 4.336 1.085; C 2.049 -4.517 -3.129; C 0.213 2.143 3.762; C 3.808 -1.796 1.075; C -2.839 -1.678 0.218; C 0.692 1.506 -2.892; C -3.669 3.306 2.024; C -3.006 4.397 -0.065; C 0.781 -4.594 -2.541; C 2.886 -3.411 -2.944; C 0.034 3.400 3.145; C 3.311 -3.107 0.899; C -2.929 -0.321 -0.110; C 0.039 0.954 3.072; C 0.628 2.297 -1.743; C 3.095 -0.680 0.670; C -1.650 -2.366 0.464; C 0.486 0.123 -2.928; C -4.578 3.291 3.266; C -3.284 5.482 -1.121; C -0.130 -5.792 -2.861; C 4.262 -3.382 -3.632; C 0.352 4.678 3.948; C 4.098 -4.282 1.514; C -4.341 0.261 -0.305; C 0.340 -0.389 3.744; C 0.929 3.798 -1.913; C 3.617 0.729 0.967; C -1.774 -3.845 0.878; C 0.629 -0.567 -4.298; H -4.581 5.080 1.227; H 2.374 -5.318 -3.789; H 0.550 2.107 4.795; H 4.753 -1.658 1.594; H -3.770 -2.239 0.300; H 0.929 2.005 -3.832"}, "CoC10F12H2O4 (the monomer)": {"search": "The learned potential OrbMol-v2 relaxed 24 shaken starts, with its groups turned and its ligands swung about the metal. DFT relaxed the shape that it has in the crystal's start, and the potential's lowest. They ended within 0.3 kJ/mol.", "net_unpaired_electrons": 3, "ligand_atoms_at_bonding_distance": "Co has 4 O", "dipole_D_in_r²SCAN": 0.02, "structure_Å": "Co 0.000 0.000 0.000; F 2.699 1.126 4.321; F 2.779 -0.926 3.542; F 0.948 -0.188 4.510; F 0.553 4.562 0.024; F 2.390 3.832 -0.937; F 2.427 4.470 1.165; F -0.636 -3.718 -3.605; F 1.053 -3.889 -2.211; F 1.089 -2.372 -3.802; F -4.385 0.252 -1.354; F -4.427 -1.271 0.230; F -4.490 -1.877 -1.881; O 0.748 -0.281 1.737; O 0.630 1.786 -0.261; O 0.515 -1.306 -1.298; O -1.893 -0.199 -0.177; C 1.746 1.906 1.868; C -1.746 -1.906 -1.868; C 1.442 0.618 2.326; C 1.318 2.395 0.629; C -0.351 -1.989 -1.947; C -2.410 -1.024 -1.007; C 1.977 0.160 3.694; C 1.682 3.834 0.222; C 0.290 -3.007 -2.907; C -3.948 -0.987 -1.008; H 2.341 2.555 2.505; H -2.341 -2.555 -2.505"}}}, "doubts": ["Some of these results are doubtful; see the notes after them."], "notes_on_the_results": {"doubts": ["The crystal wasn't fully relaxed, and has a force of 0.02 eV/Å."]}, "run_times": ["r²SCAN single point on a molecule, to choose its spin, in VASP, 15 runs (87 atoms): 478 to 5,120 s each on 32 vCPUs (AMD EPYC, Intel Xeon).", "rev-vdW-DF2 relaxation of a crystal and its cell in VASP, 6 runs (348 atoms): 22,309 to 29,380 s each on 32 vCPUs (AMD EPYC, Intel Xeon).", "single points on a crystal, up to r²SCAN+rVV10, in VASP (348 atoms): 22,191 s on 32 vCPUs (AMD EPYC).", "rev-vdW-DF2 single point on a molecule in its crystal's shape, in VASP (87 atoms): 3,372 s on 32 vCPUs (AMD EPYC).", "a search of a molecule's shapes, with the learned potential OrbMol-v2, 5 runs (29 to 87 atoms): 55 to 286 s each on 8 vCPUs (AMD EPYC, Intel Xeon).", "rev-vdW-DF2 relaxation of a molecule in VASP, 2 runs (87 atoms): 36,150 to 42,472 s each on 32 vCPUs (Intel Xeon).", "single points on a molecule, up to r²SCAN+rVV10, in VASP (87 atoms): 10,038 s on 32 vCPUs (AMD EPYC).", "single points on a molecule, up to PBE0, in VASP (87 atoms): 41,189 s on 32 vCPUs (AMD EPYC).", "r²SCAN single point on a molecule, to choose its spin, in VASP, 3 runs (29 atoms): 132 to 1,138 s each on 16 vCPUs (AMD EPYC).", "rev-vdW-DF2 relaxation of a molecule in VASP, 4 runs (29 atoms): 2,533 to 12,856 s each on 16 vCPUs (AMD EPYC).", "single points on a molecule, up to r²SCAN+rVV10, in VASP, 2 runs (29 atoms): 962 to 2,024 s each on 16 vCPUs (AMD EPYC).", "single points on a molecule, up to PBE0, in VASP (29 atoms): 1,800 s on 16 vCPUs (AMD EPYC)."]}